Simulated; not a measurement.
{"formula": "LiNbO3", "space_group": "R3c", "property": "the electronic and static permittivities, Born charges and optical vibrations at Γ", "method": {"name": "the dielectric response, starting from the crystal as relaxed in PBEsol", "program": "our DFT code", "run_in": "PBEsol", "as_run": ["Our DFT code calculated the response to a field and the vibrations at Γ by perturbation theory in PBEsol, for the relaxed crystal."], "by_quantity": ["birefringence: PBEsol, of the electrons alone, at long wavelengths; in size", "refractive index: PBEsol, of the electrons alone, at long wavelengths"], "in_general": "Perturbation theory gives the electronic permittivity and, except in most magnets, the Born charges. Where it can't take the ground state's functional, another stands in. Harmonic vibrations give the ions' part. Against measurements, r²SCAN's electronic permittivity was typically 5% off (HSE06's 2%), at worst 31% high or 66% low, and the top frequency 3%. Across 120 crystals, r²SCAN's static permittivity was typically 4% off below 20, and 21% above. Our DFT code gives the electrons' response and force constants. A repeat uses VASP. Our own scripts take slopes where runs give only forces or Berry phases, impose symmetry and sum rules, find the modes, and apply Gonze and Lee's formulas."}, "notes": ["Our DFT code calculated the response to a field and the vibrations at Γ by perturbation theory in PBEsol, for the relaxed crystal."], "structure": {"cell": {"a": 5.134, "c": 13.825}, "sites": [["Li", "6a", 0, 0, 0], ["Nb", "6a", 0, 0, 0.2175], ["O", "18b", 0.0467, 0.3441, 0.2818]], "relaxed_in": "PBEsol", "starting_structure": "a measured one from the Crystallography Open Database"}, "values": {"electronic_permittivity": 5.45, "static_permittivity": 38.6, "refractive_index": 2.334, "birefringence": 0.04, "lowest_optical_vibration_at_Γ_in_cm⁻¹": 148, "highest_vibration_at_Γ_without_the_longitudinal_shift_in_cm⁻¹": 876, "highest_vibration_at_Γ_with_the_longitudinal_shift_in_cm⁻¹": 876}, "notes_on_the_results": {"notes": ["Electronic permittivity ε∞, with the ions held: 5.51 in the plane of a and b and 5.33 along c, with a mean of 5.45. Well below the gap and above the vibrations, the mean gives a refractive index of 2.334, and the birefringence is 0.040, with the lower index for a field along c.", "Born charges in e, as means over directions: Li +1.14, Nb +7.08, O −2.74 (principal values −5.30, −1.55 and −1.38). For a shift and a field along c they are +1.03, +6.72 and −2.58.", "Static permittivity, with the ions free and the cell held: 44.0 in the plane of a and b and 27.9 along c, with a mean of 38.6. Of the 33.2 that the ions add to the mean, 14.8 comes from the vibration at 148 cm⁻¹ (kinetic energy 71% O and 26% Nb), 6.43 from that at 242 cm⁻¹ (69% O and 23% Nb) and 4.56 from that at 258 cm⁻¹ (88% O). The polar vibrations' mean frequency, weighted by what each adds and taken over inverse squares, is 191 cm⁻¹.", "Optical vibrations at Γ, without the longitudinal shift, run from 148 to 876 cm⁻¹, and number 27. The lowest one's kinetic energy is 71% O and 26% Nb, and the highest one's 99% O. With the field that a long polar wave brings, the polar vibrations reach 846 cm⁻¹ at most, so the highest frequency is still the 876 of one that isn't polar."]}, "run_times": {"this_calculation": ["Our DFT code, PBEsol DFPT Γ-point phonons, permittivity and Born charges with their ground state (10 atoms, 108 k-points, 144-point k-mesh for the field's response in a reduced basis): 1.7 min on 4 vCPUs (AMD EPYC)."]}}